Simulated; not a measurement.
{"formula": "Mg2HgS3", "space_group": "Fdd2", "property": "point defect", "of": {"defect": "Hg on S's site", "site": ["S", "16b", 0.0092, 0.4173, 0.8775]}, "method": {"name": "HSE06 supercell at one k-point, with the atoms held where r²SCAN left them after a search in PBEsol, and corrected for its size", "program": "VASP 6.6.1, with our DFT code for the band gap and the permittivities, and pydefect 0.10.1 for the correction"}, "notes": ["VASP then ran HSE06 on six of the defect's structures and on the perfect cell, with the atoms held. Those are the states that were stable in r²SCAN or might become so, and the hybrid hasn't tested any other charge. The valence-band top is the perfect cell's highest level, moved by r²SCAN's step from its k-point to the true top, and the gap of 2.7 eV is HSE06's by our DFT code. These values leave out spin–orbit coupling, which hardly changes the ground state's gap.", "Only the nearest neighbours are listed, so longer bonds may be left out.", "The remaining notes are on the crystal's structure and ground state.", "The gap in r²SCAN is typically 20 to 30% too narrow, by our tests."], "caution": "Some of these results are doubtful; see the notes after them.", "structure": {"cell": {"a": 8.116, "b": 24.353, "c": 11.504}, "sites": [["Mg", "8a", 0, 0, 0], ["Mg", "8a", 0, 0, 0.4986], ["Mg", "16b", 0.0015, 0.1657, 0.4978], ["Hg", "16b", 0.0004, 0.3312, 0.4989], ["S", "16b", 0, 0.2455, 0.3684], ["S", "16b", 0.0102, 0.0811, 0.875], ["S", "16b", 0.0092, 0.4173, 0.8775]], "relaxed_in": "r²SCAN", "starting_structure": "a calculated one from the Alexandria database"}, "values": {"host_band_gap_eV": 2.75, "stable_charges": [2, 0, -2], "further_charges_may_be_stable": true, "transition_levels": [{"charges": "+2/0", "above_valence_band_eV": 2.02, "below_conduction_band_eV": 0.72}, {"charges": "0/-2", "above_valence_band_eV": 2.73, "below_conduction_band_eV": 0.01}]}, "ground_state": {"method": "r²SCAN", "program": "our DFT code", "energy_above_hull_meV_per_atom": 34, "magnetic_order": "none"}, "notes_on_the_results": {"notes": ["Charges from +2 to −4 were calculated, in a supercell of 72 atoms whose images lie 11.5 Å apart. There, at one mean-value k-point, away from Γ, VASP relaxed 24 defect structures with PBEsol, and then, with r²SCAN, the best at each charge that the defect held. A relaxation stops, often at its first step in the second functional, once it is predicted to gain under 4 meV more in the first or 8 meV in the second, and that gain is counted. One that runs out of steps may have up to 50 meV left. The size correction (after Kumagai and Oba) uses a static permittivity of 9.1 to 9.9 by axis. Of three sites it is on the one that is lowest at a charge of −4, by 0.10 and 0.55 eV in PBEsol. Its other charges were started only there, and on another site its levels may differ.", "As the Fermi level rises through the gap, the defect's charge seems to go from +2 to 0, then −2. (+2/0) lies 2.02 eV above the valence-band top and 0.72 eV below the conduction-band bottom. It takes more than one electron at once (negative U), and there the charge +1 lies 0.12 eV higher. (0/−2) lies 2.73 eV above the valence-band top and 0.01 eV below the conduction-band bottom. It takes more than one electron at once (negative U), and there the charge −1 lies 0.39 eV higher.", "Counting from the valence-band top, the study from r²SCAN's energies, in the same gap, has (+2/+1) at 1.75 eV; (+1/0) unsettled at 2.06 eV; (0/−2) at 2.56 eV. That study's energy at a charge of +1 isn't plain r²SCAN's, whose self-interaction tends to spread a carrier. The trapped electron's energy is taken from its orbital, as calculated in the same structure without that carrier. Not all of that study's levels are settled.", "At a charge of −2, it has 3 S at 2.68 to 3.20 Å, 2 Mg at 2.79 to 2.92 Å and 1 Hg at 2.84 Å, where S had 3 Mg at 2.45 Å and 1 Hg at 2.57 Å (of which 1 Mg is now 4.19 Å away), and lies 1.8 Å off the site, and one S atom has moved 2.2 Å towards the defect's site. At a charge of 0, it has 3 Mg at 2.77 to 3.20 Å and 1 Hg at 2.85 Å, where S had 3 Mg at 2.45 Å and 1 Hg at 2.57 Å, and lies 0.8 Å off the site, and one Hg atom has moved 1.2 Å off its site. At a charge of +2, it has 1 Hg at 3.03 Å and 3 Mg at 3.10 Å, where S had 3 Mg at 2.45 Å and 1 Hg at 2.57 Å, and lies 0.3 Å off the site, and one Hg atom has moved 0.7 Å away from the defect's site.", "With self-interaction taken out, the study in r²SCAN traps an electron 0.99 eV from the conduction-band bottom, at a charge of +1. Methods can differ by half an eV or more on such a carrier, even on one structure.", "At a charge of −4 at least one starting structure didn't settle, or rearranged the whole cell, and is left out. That near the conduction-band bottom, and at so high a charge, (0/−2) may not lie in the gap at all, given the error of the correction for the cell's size.", "The study in r²SCAN has these doubts, which the hybrid hasn't tested. A separate search, for the crystal's doping limits, found this defect lower, with a formation energy at the valence-band top of −1.06 eV at a charge of +4, −1.05 eV at +2, 1.02 eV at +1, 5.71 eV at −1 and 8.09 eV at −2, though perhaps on another site. So a stable charge or a level may be missing or wrong here.", "HSE06 often makes so wide a gap too narrow, by a few tenths of an eV or, in the widest, by over 2 eV, so levels may lie further from one edge or both than is given, and one just inside the true gap may be missed."], "on_the_method": {"known_error": "This sort of defect wasn't checked systematically, but donors' levels deeper than 0.1 eV were 0.3 eV from measured ones on average, and anion vacancies' 0.5 eV."}}, "run_times": {"this_property": ["Our DFT code, r²SCAN single point (24 atoms, 25 k-points): 18 s on 4 vCPUs (AMD EPYC).", "Our DFT code, HSE06 single point (24 atoms, 25 k-points): 1.7 min on 32 vCPUs (AMD EPYC).", "Our DFT code, r²SCAN single point with band energies (24 atoms, 32 k-points, bands at 4 k-points): 32 s on 4 vCPUs (AMD EPYC).", "Our DFT code, r²SCAN DFPT Γ-point phonons, permittivity and Born charges with their ground state (24 atoms, 32 k-points, further k-points of its own for the field's response): 3.4 min on 16 vCPUs (AMD EPYC).", "pydefect, finite-size charge corrections, 35 runs: 2 to 6 s each on 4 vCPUs, summing to 1.8 min.", "Its runs, timed or not, include those on the perfect crystal, and the semilocal search for the defect's structures."]}}